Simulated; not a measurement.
{"formula": "ScVO4", "space_group": "I4_1/a", "property": "surface energy and band edges", "of": {"face": "(1 0 1)", "termination": "ScO, with O at 0.30 Å beneath it as cut"}, "method": {"name": "r²SCAN on a slab, with HSE06 for the band edges that are marked so", "program": "dft", "known_error": "In our tests on ten faces, ionisation energies were on average 0.4 eV off in HSE06 and 0.8 in r²SCAN, and up to 1.1 and 1.7 too low (MgO), and seven faces' affinities 0.3 and 0.4 eV off on average, and up to 0.9 and 1.2; the surface energy is untested."}, "notes": ["The cut breaks 21.2 Sc–O (2.19 to 2.27 Å) bonds per nm², for the two new faces together.", "The slab is bare and stoichiometric. A learned potential (PET-OMat) chose its cut and starting positions, from which r²SCAN relaxed it, with its middle held. A reconstruction may have been missed.", "The remaining notes are on the crystal's structure and ground state.", "In our tests on thirteen oxides of pentavalent V, the gap in r²SCAN was from 13% narrower than the measured one to 30% wider, and more often wider."], "values": {"surface_energy_J_per_m2": 0.94, "ionisation_energy_eV": 6.78, "electron_affinity_eV": 4.01, "ionisation_energy_hse06_eV": 7.5, "electron_affinity_hse06_eV": 3.52, "gap_at_face_eV": 2.77, "tensile_surface_stress_averaged_over_directions_N_per_m": 0.1, "outer_atoms_move_out_from_slab_middle_A": {"O": 0.25, "Sc": -0.37}}, "structure": {"origin_choice": 2, "cell": {"a": 4.851, "c": 10.622}, "sites": [["Sc", "4a", 0, 0.25, 0.125], ["V", "4b", 0, 0.25, 0.625], ["O", "16f", 0.1618, 0.0111, 0.2929]], "relaxed_in": "r²SCAN", "starting_structure": "a calculated one from the Open Quantum Materials Database", "slab": {"atoms": 60, "thickness_A": 22.1, "surface_cell": {"a": 4.85, "b": 6.32, "gamma": 112.6}}}, "ground_state": {"method": "r²SCAN", "program": "dft", "energy_above_hull_meV_per_atom": 24, "magnetic_order": "none"}, "notes_on_the_results": {"notes": ["Another cut of this face gives 1.08 J/m².", "The remaining notes are on the crystal's structure and ground state.", "The crystal lies 24 meV per atom above another structure of this formula, a measured one (COD 4501809) in space group I4_1/amd."]}, "run_times": {"this_property": ["The learned potential PET-OMat, first guess at the structure, which DFT may not use (12 atoms): 10 s on 4 vCPUs (AMD EPYC).", "The learned potential PET-OMat, screening and relaxations of candidate slabs, 3 runs (at most 128 atoms): from 1.8 min (1 face) to 8.9 min (12 faces) on 16 vCPUs, summing to 14 min.", "r²SCAN relaxation in a fixed cell, 8 runs (cell with vacuum): from 34 s (24 atoms, 16 k-points, 7 steps) to 3.5 min (72 atoms, 9 k-points, 7 steps) on 16 vCPUs, summing to 13 min.", "r²SCAN single point, 8 runs: from 5 s (12 atoms, 5×5×5 k-mesh) to 2.1 min (48 atoms, 4 k-points, cell with vacuum) on 4 vCPUs (Intel Xeon), summing to 4.4 min.", "r²SCAN single point, 7 runs (cell with vacuum): from 12 s (36 atoms, 25 k-points) to 63 s (60 atoms, 20 k-points) on 16 vCPUs, summing to 3.6 min.", "r²SCAN single point with band energies, 4 runs (cell with vacuum): from 27 s (36 atoms, 25 k-points, bands at 38 k-points) to 90 s (60 atoms, 20 k-points, bands at 29 k-points) on 16 vCPUs (AMD EPYC), summing to 4.7 min.", "r²SCAN single point with band energies (12 atoms, 75 k-points, bands at 1 k-point): 5 s on 4 vCPUs (Intel Xeon).", "HSE06 single point with band energies (12 atoms, 75 k-points, bands at 1 k-point): 14 s on 16 vCPUs (AMD EPYC).", "HSE06 single point, 4 runs (cell with vacuum): from 1.9 min (36 atoms, 6 k-points) to 5.9 min (48 atoms, 4 k-points) on 16 vCPUs, summing to 15 min.", "Together these used 14 vCPU-hours.", "These runs were for 4 cuts of its faces together."]}}